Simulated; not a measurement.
{"property": "binding energies and charge levels of a defect pair", "host": "zinc-blende ZnS", "formula": "ZnS", "space_group": "F-43m", "defect": "Cl on a site of S next to Cl on a site of S", "symbol": "Cl_S–Cl_S", "method": "The defects' values and the gaps are calculated by DFT, and not measured. The main ones are the hybrid HSE06's, with r²SCAN's beside them where those were obtained. The program is the DFT code, a plane-wave PAW code, at 420 eV, with one mean-value k-point in each supercell. In every functional the cell is held at r²SCAN's lattice, and the host's sites and the distances between them are r²SCAN's. At each charge r²SCAN relaxed many starts in the small cell (sites, bonds made or broken, spins and random moves), and the best of those in the main cell. HSE06 then relaxed the best few at the charges that might be stable, with further starts where a carrier might settle on one atom. Charged cells have Kumagai and Oba's correction (Phys. Rev. B 89, 195205), by our own code, with the static permittivity. Band edges are the perfect crystal's in the same functional, a hybrid's from a coarse mesh plus r²SCAN's change to a fine one, and they aren't shifted to the measured gap. As a check of the size, r²SCAN's lowest structures were relaxed again in the large cell. There is no spin–orbit coupling, dispersion term or vibrational energy. Each run's spin is collinear and fixed. Open shells with no net spin were tried only on dangling bonds in a covalent crystal, or where some moments had turned over by themselves. Holes on separate anions were mostly tried only with parallel spins, so their net spin is undecided.", "known_error": "Against 60 measured levels of pairs, most of them in Si and none a deep one in an oxide, this method's HSE06 missed by 0.09 eV on average and by at most 0.42, so close levels or spins may be in the wrong order, and 14 of the 60 came out metastable or at or beyond a band's edge. Against 18 measured binding energies HSE06 missed by 0.21 eV on average and by at most 0.74, nearly always binding too strongly. Other functionals' values weren't checked against measurements. Levels in wide-gap oxides and nitrides are probably less sure, since they move with the share of exact exchange. The large cell moved about 95% of r²SCAN's levels and bindings by 0.09 eV or less, though it tends to move a layered host's further. Searching 61 defects again, with three times the random moves, found a lower state in HSE06 for 5 of them, by 0.2 to 0.5 eV, and at 7 of 183 stable charges.", "definitions": "The two parts are nearest neighbours of their kinds of site, and an interstitial lies beside its partner or on an atom beside it. A binding energy is the separate parts' energy less the pair's, so it's positive where they attract. At a fixed charge the parts share it in the cheapest way that their counted states allow, which may leave a hole (h⁺) or an electron (e⁻) to the crystal. At a given Fermi level each has its own stable charge, and electrons come and go at that level. A neutral defect is the lowest of its neutral state and its charged ones with their carriers given to the crystal, at the band's edge or self-trapped. Each charge has the lowest sites, shape and spin that were found for it, so a level may join states on unlike sites. Levels are thermodynamic. Stable charges, structures and unlabelled values are HSE06's. A level at or just beyond an edge is of a localised state, and may lie inside the real gap, above all where HSE06's is too narrow. Another functional's values are for the same charges, from its own valence band, and may lie outside its own gap. They're left out where no such state was obtained in it, or its lowest isn't counted. A state isn't counted if a carrier has over 30% of its weight spread on the far half of the atoms, so shallow, hydrogen-like levels are missing, and such a donor or acceptor shows as charged across the gap. Nor is one in which the host breaks down at an extreme charge, by joining its anions with more holes than the parts bring or by further atoms leaving their sites, though most that have a milder charge's shape do count, as do most pairs with v_O at +2. Such states weren't searched in full. A state's energy is its cell's less the perfect cell's, with its electrons exchanged at the valence band's top and no reservoir for its atoms. Its nearest atoms are in Å from its middle. An atom's moment is the spin in its share of the cell, which can be a neighbour's dangling bond's. A small v is a vacancy.", "notes_with_values_in_HSE06_unless_they_name_another_method": ["Some of these results are doubtful; see the notes after them."], "band_gap_eV": {"HSE06": 3.37, "r2SCAN": 2.7}, "binding_energies": {"at_fixed_charge": [{"reaction": "Cl_S(+1) + Cl_S(+1) → Cl_S–Cl_S(+2)", "binding_eV": {"HSE06": -0.44, "r2SCAN": -0.43, "r2SCAN_in_the_large_cell": -0.43}}, {"reaction": "Cl_S(+1) + Cl_S(+1) + 2 e⁻ → Cl_S–Cl_S(0)", "binding_eV": {"HSE06": 0.96}}], "by_fermi_level_in_HSE06": [{"fermi_level": "the valence band's top", "reaction": "Cl_S(+1) + Cl_S(+1) → Cl_S–Cl_S(+2)", "binding_eV": {"HSE06": -0.44}}, {"fermi_level": "mid-gap", "reaction": "Cl_S(+1) + Cl_S(+1) → Cl_S–Cl_S(+2)", "binding_eV": {"HSE06": -0.44}}, {"fermi_level": "the conduction band's bottom", "reaction": "Cl_S(+1) + Cl_S(+1) + 2 e⁻ → Cl_S–Cl_S(0)", "binding_eV": {"HSE06": 0.96}}], "between_neutral_defects_in_HSE06": {"binding_eV": {"HSE06": 0.96}, "with_their_carriers_in_the_crystal": ["Cl_S(+1)"]}, "further_apart_in_r2SCAN": {"charge": 2, "about": "Some pairings beyond nearest neighbours, on the nearest pair's kinds of site, each relaxed once at its spin, with no search. A negative energy means that it's bound more strongly.", "pairings": [{"sites_apart_Å": 5.39, "energy_above_the_nearest_pair_eV": {"r2SCAN": -0.12}}]}}, "stable_charges_in_HSE06": [2, 0], "charge_transition_levels": [{"transition": "(+2/0)", "above_valence_band_eV": {"HSE06": 2.68, "r2SCAN": 2.14, "r2SCAN_in_the_large_cell": 2.14}, "below_conduction_band_in_HSE06_eV": 0.7}], "levels_of_metastable_charges_between": [{"transition": "(+2/+1)", "above_valence_band_eV": {"HSE06": 2.99, "r2SCAN": 2.45}, "below_conduction_band_in_HSE06_eV": 0.38}, {"transition": "(+1/0)", "above_valence_band_eV": {"HSE06": 2.36, "r2SCAN": 1.84}, "below_conduction_band_in_HSE06_eV": 1.02}], "parts_alone": {"Cl_S": {"stable_charges_in_HSE06": [1], "charge_transition_levels": [], "levels_at_or_just_beyond_an_edge_in_HSE06": [{"transition": "(+1/-1)", "above_valence_band_eV": {"HSE06": 3.39, "r2SCAN": 2.84, "r2SCAN_in_the_large_cell": 2.84}, "below_conduction_band_in_HSE06_eV": -0.02}]}}, "states": [{"method": "HSE06", "charge": 2, "stable_for_fermi_levels_eV": [0.0, 2.68], "net_spin_μB": 0, "structure": "One Cl lies on a 4-fold site of S, with 4 Zn at 2.43 to 2.64 Å. One Cl lies on a 4-fold site of S, with 4 Zn at 2.44 to 2.64 Å. Those two atoms are 3.75 Å apart.", "energy_eV": {"HSE06": -357.646}, "of_which_Kumagai_Oba_correction_eV": 0.553, "nearest_atoms": ["Cl 0.00 -1.32 1.32", "Cl 0.00 1.32 -1.32", "Zn 1.56 0.00 0.00", "Zn -1.49 2.86 0.14", "Zn -1.49 -0.14 -2.86", "Zn -1.49 0.14 2.86", "Zn -1.49 -2.86 -0.14", "Zn 1.51 2.86 -2.86", "Zn 1.51 -2.86 2.86"]}, {"method": "HSE06", "charge": 1, "stable_for_fermi_levels_eV": null, "net_spin_μB": 1, "structure": "One Cl lies 0.50 Å from a 4-fold site of S, with 4 Zn at 2.41 to 2.93 Å. One Zn lies between the sites, with 2 S at 2.31 Å, 1 Cl at 2.47 Å and 1 Zn at 2.74 Å. One Cl lies on a 4-fold site of S, with 3 Zn at 2.46 to 2.47 Å. A 4-fold site of Zn is empty, 2.47 Å from the Cl, 1.17 Å from the Zn and 2.42 Å from the Cl. Its largest moments, in μB, are 0.33 on Zn and 0.20 on Zn.", "energy_eV": {"HSE06": -354.654}, "of_which_Kumagai_Oba_correction_eV": 0.134}, {"method": "HSE06", "charge": 0, "stable_for_fermi_levels_eV": [2.68, 3.37], "net_spin_μB": 0, "structure": "One Cl lies between the sites, with 3 Zn at 2.35 to 2.52 Å. One Zn lies between the sites, with 1 Zn at 2.37 Å, 2 S at 2.41 Å and 1 Cl at 2.52 Å. One Cl lies on a 4-fold site of S, with 3 Zn at 2.43 to 2.45 Å. A 4-fold site of S is empty, 1.01 Å from the Cl, 1.92 Å from the Zn and 3.96 Å from the Cl. A 4-fold site of Zn is empty, 2.40 Å from the Cl, 1.29 Å from the Zn and 2.52 Å from the Cl. The two empty sites are 2.33 Å apart.", "energy_eV": {"HSE06": -352.296}, "of_which_Kumagai_Oba_correction_eV": 0, "nearest_atoms": ["Cl -1.19 -0.53 0.53", "Zn 1.33 -0.54 0.54", "Cl -0.57 1.77 -1.77", "S 2.24 1.64 1.04", "S 2.24 -1.04 -1.64", "Zn 1.18 -2.21 2.21", "Zn -2.02 0.50 2.47", "Zn -2.02 -2.47 -0.50", "Zn 0.95 3.12 -3.12", "Zn -1.93 0.25 -3.13", "Zn -1.93 3.13 -0.25", "Zn 3.59 -2.44 -0.33", "Zn 3.59 0.33 2.44", "S -3.30 1.79 1.02", "S -3.30 -1.02 -1.79"], "next_state_found": {"method": "HSE06", "higher_by_eV": {"HSE06": 0.25}, "net_spin_μB": 0, "structure": "One Cl lies 0.83 Å from a 4-fold site of S, with 3 Zn at 2.33 to 2.61 Å. One Zn lies between the sites, with 2 S at 2.36 to 2.40 Å, 1 Zn at 2.38 Å and 1 Cl at 2.61 Å. One Cl lies 0.40 Å from a 4-fold site of S, with 4 Zn at 2.42 to 2.73 Å. A 4-fold site of Zn is empty, 2.59 Å from the Cl, 1.21 Å from the Zn and 4.78 Å from the Cl."}}, {"method": "HSE06", "charge": -1, "stable_for_fermi_levels_eV": null, "net_spin_μB": 1, "structure": "One Zn lies between the sites, with 2 S at 2.42 to 2.44 Å, 2 Zn at 2.50 to 3.09 Å and 1 Cl at 2.64 Å. One Cl lies between the sites, with 3 Zn at 2.32 to 2.64 Å. One Zn lies between the sites, with 1 Cl at 2.37 Å, 2 S at 2.39 to 2.43 Å and 2 Zn at 2.49 to 3.09 Å. One Cl lies 0.40 Å from a 4-fold site of S, with 3 Zn at 2.36 to 2.49 Å and 1 Cl at 3.02 Å. A 4-fold site of Zn is empty, 1.08 Å from the Zn, 2.67 Å from the Cl and 3.69 Å from the Zn. A 4-fold site of S is empty, 1.76 Å from the Zn, 1.37 Å from the Cl and 1.90 Å from the Zn. A 4-fold site of Zn is empty, 3.54 Å from the Zn, 2.05 Å from the Cl and 1.22 Å from the Zn. Its largest moments, in μB, are 0.25 on Zn and 0.19 on Zn.", "energy_eV": {"HSE06": -348.407}, "of_which_Kumagai_Oba_correction_eV": 0.146}, {"method": "HSE06", "charge": -2, "stable_for_fermi_levels_eV": null, "net_spin_μB": 0, "structure": "One Cl lies 0.99 Å from a 4-fold site of S, with 3 Zn at 2.31 to 2.68 Å. One Cl lies between the sites, with 3 Zn at 2.33 to 2.75 Å. One Zn lies between the sites, with 1 Zn at 2.40 Å, 2 S at 2.43 to 2.45 Å and 1 Cl at 2.75 Å. A 4-fold site of S is empty, 4.41 Å from the Cl, 1.29 Å from the Cl and 1.78 Å from the Zn. A 4-fold site of Zn is empty, 4.75 Å from the Cl, 2.92 Å from the Cl and 1.01 Å from the Zn. The two empty sites are 2.33 Å apart. Of the host's other atoms, these have drawn together: Zn–Zn from 3.81 to 2.36 Å.", "energy_eV": {"HSE06": -345.041}, "of_which_Kumagai_Oba_correction_eV": 0.535}], "search": {"charges_tried": [-2, -1, 0, 1, 2, 3, 4], "r2SCAN_relaxations_in_the_small_cell": 340, "r2SCAN_relaxations_in_the_main_cell": 40, "HSE06_relaxations": 19}, "host_crystal": {"lattice": "relaxed in r²SCAN", "primitive_cell_Å": ["2.6945 -2.6945 0.0000", "-2.6945 0.0000 -2.6945", "2.6945 2.6945 0.0000"], "atoms_Å": ["Zn 0.0000 0.0000 0.0000", "S 1.3472 -1.3472 -1.3472"], "static_permittivity_in_r2SCAN_xx_yy_zz": [8.5, 8.5, 8.5], "supercells": {"small": {"atoms": 64, "nearest_image_Å": 10.8}, "main": {"atoms": 216, "nearest_image_Å": 16.2, "matrix": [[-3, 0, 3], [-3, 0, -3], [-3, -6, -3]], "k_point": [0.23, -0.23, -0.25]}, "large": {"atoms": 512, "nearest_image_Å": 21.6}}}, "notes_on_the_results": {"notes_with_values_in_HSE06_unless_they_name_another_method": ["Cl_S–Cl_S(0) has more of the host's atoms off their sites than at +2, so its further carriers may be held by the rearranged host as much as by the defect.", "Cl_S(-1) has more of the host's atoms off their sites than at +1, so its further carriers may be held by the rearranged host as much as by the defect."]}, "run_times": ["search of many r²SCAN relaxations, four at a time, in the small cell, 9 runs (64 atoms): 745 to 1,742 s each on 16 vCPUs (AMD EPYC).", "r²SCAN relaxation, in the main cell, 42 runs: 4 to 12 s each on one H100.", "HSE06 band edges, in the primitive cell (2 atoms): 10 s on 32 vCPUs (AMD EPYC).", "r²SCAN band edges, in the primitive cell, 2 runs (2 atoms): 5 to 21 s each on 32 vCPUs (AMD EPYC).", "HSE06 relaxation, in the main cell, 20 runs: 10 to 34 s each on one H100.", "r²SCAN relaxation, in the large cell, 3 runs: 10 to 16 s each on one H100."]}